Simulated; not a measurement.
{"formula": "Ca3SnH2", "space_group": "Cmcm", "property": "Seebeck coefficient against doping and temperature", "of": {"carriers": "electrons"}, "method": {"name": "Boltzmann equation at a constant relaxation time, on HSE06's bands with spin–orbit coupling, as our own script fitted them to its levels and r²SCAN's", "program": "The DFT code and BoltzTraP2 26.3.1", "known_error": "In our tests on 16 doped crystals with gaps under 1 eV in r²SCAN, it missed 66 measured coefficients by 20 μV/K in the median, and nine in ten by under 70."}, "notes": ["BoltzTraP2 interpolated the bands from 173 k-points that symmetry leaves distinct, and misses further points near the edges by about 1 meV.", "The undoped values hang on the gap, and the coefficient above all on the assumption that electrons and holes have the same relaxation time. At 300 K they hold only for a perfect crystal, since a real one's defects can outnumber so few carriers.", "Each mass is that of one parabolic band with as many electrons and the same conductivity or Seebeck coefficient. Those are of the electrons alone, and count the undoped crystal's own among them.", "The values without an axis are for grains of all orientations side by side.", "While one sign of carrier conducts, the coefficient depends on how the relaxation time changes with energy, and not on its length. The second set of values has scattering in proportion to the density of states, which in doped crystals missed measurements by more, nearly always falling short, and sometimes had the wrong sign.", "The highest power factor is sought among the dopings of 10¹⁷ to 10²¹ per cm³ that give the coefficient the carriers' own sign, and leave the Fermi level within 0.5 eV of the gap.", "Doping only moves the Fermi level in the static crystal's bands, which is crude at 10²¹ per cm³. Phonon drag and polarons are left out, and whether the crystal can be so doped or so heated isn't calculated."], "caution": "Some of these results are doubtful; see the notes after them.", "values": {"net_doping_per_cm3": [1e+18, 1e+19, 1e+20, 1e+21], "seebeck_coefficient_microvolt_per_K": {"300 K": [-363, -176, -51, null], "600 K": [-422, -259, -98, null], "900 K": [-237, -287, -136, null]}, "seebeck_coefficient_with_scattering_by_density_of_states_microvolt_per_K": {"300 K": [-314, -135, -29, null], "600 K": [-391, -210, -60, null], "900 K": [-312, -249, -88, null]}, "seebeck_coefficient_by_axis_microvolt_per_K": {"a": {"300 K": [-365, -179, -54, null], "600 K": [-328, -262, -102, null], "900 K": [43, -236, -142, null]}, "b": {"300 K": [-367, -180, -55, null], "600 K": [-436, -265, -103, null], "900 K": [-240, -294, -142, null]}, "c": {"300 K": [-362, -175, -50, null], "600 K": [-441, -257, -95, null], "900 K": [-344, -297, -132, null]}}, "conductivity_over_relaxation_time_1e18_per_ohm_m_s": {"300 K": [0.099, 0.98, 8.6, null], "600 K": [0.1, 0.92, 8.3, null], "900 K": [0.36, 0.95, 8.0, null]}, "conductivity_over_relaxation_time_by_axis_1e18_per_ohm_m_s": {"a": {"300 K": [0.042, 0.41, 3.8, null], "600 K": [0.047, 0.4, 3.8, null], "900 K": [0.25, 0.45, 3.7, null]}, "b": {"300 K": [0.048, 0.47, 4.5, null], "600 K": [0.049, 0.46, 4.4, null], "900 K": [0.18, 0.49, 4.3, null]}, "c": {"300 K": [0.21, 2.0, 17, null], "600 K": [0.2, 1.9, 17, null], "900 K": [0.65, 1.9, 16, null]}}, "undoped_seebeck_coefficient_microvolt_per_K": {"300 K": -231, "600 K": -206, "900 K": -199}, "undoped_seebeck_coefficient_with_scattering_by_density_of_states_microvolt_per_K": {"300 K": -615, "600 K": -404, "900 K": -312}, "undoped_seebeck_coefficient_by_axis_microvolt_per_K": {"a": {"300 K": 616, "600 K": 278, "900 K": 111}, "b": {"300 K": -520, "600 K": -297, "900 K": -200}, "c": {"300 K": -834, "600 K": -473, "900 K": -338}}, "undoped_conductivity_over_relaxation_time_1e18_per_ohm_m_s": {"300 K": 7.9e-05, "600 K": 0.032, "900 K": 0.32}, "undoped_conductivity_over_relaxation_time_by_axis_1e18_per_ohm_m_s": {"a": {"300 K": 9.2e-05, "600 K": 0.03, "900 K": 0.25}, "b": {"300 K": 3.1e-05, "600 K": 0.014, "900 K": 0.16}, "c": {"300 K": 0.00011, "600 K": 0.05, "900 K": 0.56}}, "undoped_carriers_of_each_sign_per_cm3": {"300 K": 500000000000000.0, "600 K": 2.4e+17, "900 K": 2.9e+18}, "fermi_level_above_the_conduction_band_bottom_eV": {"300 K": [-0.04, 0.03, 0.2, null], "600 K": [-0.14, -0.02, 0.19, null], "900 K": [-0.17, -0.08, 0.16, null]}, "conductivity_mass_in_electron_masses": {"300 K": [0.28, 0.29, 0.33, null], "600 K": [0.3, 0.31, 0.34, null], "900 K": [0.32, 0.33, 0.35, null]}, "seebeck_mass_in_electron_masses": {"300 K": [0.36, 0.36, 0.37, null], "600 K": [0.37, 0.37, 0.38, null], "900 K": [0.37, 0.37, 0.38, null]}, "highest_power_factor_over_relaxation_time_1e10_W_per_m_K2_s": {"300 K": 3.2, "600 K": 8.4, "900 K": 15}, "doping_at_that_power_factor_per_cm3": {"300 K": 2e+19, "600 K": 5e+19, "900 K": 9e+19}, "seebeck_coefficient_at_that_power_factor_microvolt_per_K": {"300 K": -139, "600 K": -139, "900 K": -141}, "gap_of_these_bands_eV": 0.51}, "structure": {"cell": {"a": 8.852, "b": 11.364, "c": 5.233}, "sites": [["Ca", "4c", 0, 0.1094, 0.25], ["Ca", "8g", 0.2027, 0.3891, 0.25], ["Sn", "4c", 0, 0.6932, 0.25], ["H", "8e", 0.1516, 0, 0]], "relaxed_in": "r²SCAN", "starting_structure": "a measured one from the Crystallography Open Database"}, "ground_state": {"method": "r²SCAN", "program": "dft", "energy_above_hull_meV_per_atom": 0, "magnetic_order": "none"}, "notes_on_the_results": {"notes": ["The bands are r²SCAN's, corrected by a fit to HSE06's own levels at 47 k-points. Near the edges the fit misses a point that is left out of it by about 3 meV, on average.", "The bands have a gap of 0.51 eV, against a gap of 0.36 eV in r²SCAN with spin–orbit coupling. HSE06 was made self-consistent on a thin k-mesh, which can widen a narrow gap by about 0.05 eV.", "Within 0.3 eV of their bottom, the conduction bands have minima at Γ (one valley).", "The undoped crystal's own electrons and holes change the coefficient by 10 μV/K or more up to 10¹⁸ per cm³ at 600 K and up to 10¹⁹ at 900 K, and the second set's often at heavier doping and lower temperature too. Those values hang on the gap, and on giving electrons and holes the same relaxation time.", "A null Seebeck coefficient at one doping is where the Fermi level would lie over 0.5 eV beyond the gap, which wasn't calculated.", "The remaining notes are on the crystal's structure and ground state.", "In r²SCAN, a gap as narrow as this crystal's is often half the real one, or less."]}, "run_times": {"this_property": ["r²SCAN+SOC single point with band energies, 8 runs (12 atoms, 80 k-points): from 9 s (bands at 5 k-points) to 22 s (bands at 59 k-points) on 16 vCPUs (AMD EPYC), summing to 1.8 min.", "Gaussian-process model of a hybrid's correction to the bands, 3 runs: 1 s each on 4 vCPUs (AMD EPYC), summing to 3 s.", "HSE06+SOC single point with band energies, 2 runs (12 atoms, 16 k-points, light settings): 79 s (bands at 22 k-points) and 79 s (bands at 17 k-points) on 16 vCPUs (AMD EPYC).", "BoltzTraP2, band interpolation and Boltzmann transport (12 atoms, 6 bands, 173 irreducible k-points): 10 s on 4 vCPUs (AMD EPYC).", "BoltzTraP2, band interpolation and search for valleys (12 atoms, 6 bands, 173 irreducible k-points): 7 s on 4 vCPUs (AMD EPYC).", "Together these used 71 vCPU-minutes."]}}